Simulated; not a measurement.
{"formula": "DyFeO3", "space_group": "Pnma", "property": "the electronic and static permittivities, Born charges and optical vibrations at Γ", "method": {"name": "the dielectric response, starting from the crystal as relaxed in revPBE+D3", "program": "our DFT code", "run_in": "revPBE+D3", "as_run": ["Our DFT code calculated the response to a field and the vibrations at Γ by perturbation theory in revPBE+D3, for the relaxed crystal, in its magnetic order."], "by_quantity": ["birefringence: revPBE+D3, of the electrons alone, at long wavelengths; in size", "refractive index: revPBE+D3, of the electrons alone, at long wavelengths"], "in_general": "Perturbation theory gives the electronic permittivity and, except in most magnets, the Born charges. Where it can't take the ground state's functional, another stands in. Harmonic vibrations give the ions' part. Against measurements, r²SCAN's electronic permittivity was typically 5% off (HSE06's 2%), at worst 31% high or 66% low, and the top frequency 3%. Across 120 crystals, r²SCAN's static permittivity was typically 4% off below 20, and 21% above. Our DFT code gives the electrons' response and force constants. A repeat uses VASP. Our own scripts take slopes where runs give only forces or Berry phases, impose symmetry and sum rules, find the modes, and apply Gonze and Lee's formulas.", "caveats": ["In our tests r²SCAN's ε∞ was 7% above measurement in GaAs, but 29% in Cu₂O, whose band edge has d states.", "Our PAW files hold the 4f electrons of Dy in the core, as those of a trivalent ion, so its 4f moments and levels are left out unless a method treats that shell by name."]}, "notes": ["Our DFT code calculated the response to a field and the vibrations at Γ by perturbation theory in revPBE+D3, for the relaxed crystal, in its magnetic order."], "caution": "Some of these results are doubtful; see the notes after them.", "structure": {"cell": {"a": 5.635, "b": 7.595, "c": 5.255}, "sites": [["Dy", "4c", 0.0732, 0.25, 0.4791], ["Fe", "4a", 0, 0, 0], ["O", "4c", 0.461, 0.25, 0.6135], ["O", "8d", 0.1937, 0.5577, 0.6912]], "relaxed_in": "revPBE+D3", "starting_structure": "a measured one from the Crystallography Open Database"}, "values": {"electronic_permittivity": 11.18, "static_permittivity": 45.9, "refractive_index": 3.343, "birefringence": 0.206, "lowest_optical_vibration_at_Γ_in_cm⁻¹": 71, "highest_vibration_at_Γ_without_the_longitudinal_shift_in_cm⁻¹": 566, "highest_vibration_at_Γ_with_the_longitudinal_shift_in_cm⁻¹": 566}, "notes_on_the_results": {"notes": ["Electronic permittivity ε∞, with the ions held: 11.79 along a, 11.34 along b and 10.41 along c, with a mean of 11.18. Well below the gap and above the vibrations, the mean gives a refractive index of 3.343, and the birefringence is 0.206. In revPBE+D3, whose gaps are usually too narrow, the least direct gap is only 0.63 eV, so the index and the figures that follow from it may be too large. In our tests r²SCAN's ε∞ was 7% above measurement in GaAs, but 29% in Cu₂O, whose band edge has d states.", "Born charges in e, as means over directions: Dy +3.90 (principal values +3.65, +3.74 and +4.32), Fe +4.98, O1 −2.97 (principal values −3.86, −2.94 and −2.11), O2 −2.95 (principal values −3.97, −2.55 and −2.35).", "Static permittivity, with the ions free and the cell held: 47.8 along a, 47.4 along b and 42.4 along c, with a mean of 45.9. Of the 34.7 that the ions add to the mean, 6.58 comes from the vibration at 204 cm⁻¹ (kinetic energy 56% Fe and 41% O), 5.75 from that at 150 cm⁻¹ (63% O, 23% Fe and 14% Dy) and 5.71 from that at 216 cm⁻¹ (66% O, 23% Fe and 12% Dy). The lowest vibration that adds 0.1 or more is at 95 cm⁻¹ (75% Dy and 22% Fe), and adds 0.23. The polar vibrations' mean frequency, weighted by what each adds and taken over inverse squares, is 202 cm⁻¹.", "Optical vibrations at Γ, without the longitudinal shift, run from 71 to 566 cm⁻¹, and number 57. The lowest one's kinetic energy is 78% Dy and 12% O, and the highest one's 100% O. With the field that a long polar wave brings, the polar vibrations reach 561 cm⁻¹ at most, so the highest frequency is still the 566 of one that isn't polar."], "on_the_method": {"caveats": ["In revPBE+D3, whose gaps are usually too narrow, the least direct gap is only 0.63 eV, so the index and the figures that follow from it may be too large."]}}, "run_times": {"this_calculation": ["Our DFT code, revPBE+D3 DFPT Γ-point phonons, permittivity and Born charges with their ground state (20 atoms, 180 k-points, 960-point k-mesh for the field's response in a reduced basis, spin-polarised): 41 min on 16 vCPUs (AMD EPYC)."]}}